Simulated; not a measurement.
{"formula": "Ca2ZnF6", "space_group": "P2_1/c", "property": "Seebeck coefficient against doping and temperature", "of": {"carriers": "electrons"}, "method": {"name": "Boltzmann equation at a constant relaxation time, on HSE06's bands with spin–orbit coupling, as our own script fitted them to its levels and r²SCAN's", "program": "The DFT code and BoltzTraP2 26.3.1", "known_error": "In our only tests with gaps over 1 eV in r²SCAN, on three oxides and TiCoSb, whose gaps reach 2.2 eV, it fell short of all 14 measured coefficients, typically by a third."}, "notes": ["BoltzTraP2 interpolated the bands from 115 k-points that symmetry leaves distinct, and misses further points near the edges by about 1 meV.", "Each mass is that of one parabolic band with as many electrons and the same conductivity or Seebeck coefficient.", "The values without an axis are for grains of all orientations side by side. In so low a symmetry the axes are the conductivity's principal ones, which are found anew at each doping and temperature.", "While one sign of carrier conducts, the coefficient depends on how the relaxation time changes with energy, and not on its length. The second set of values has scattering in proportion to the density of states, which in doped crystals missed measurements by more, nearly always falling short, and sometimes had the wrong sign.", "The highest power factor is sought among the dopings of 10¹⁷ to 10²¹ per cm³ that give the coefficient the carriers' own sign, and leave the Fermi level within 0.5 eV of the gap.", "Doping only moves the Fermi level in the static crystal's bands, which is crude at 10²¹ per cm³. Phonon drag and polarons are left out, and whether the crystal can be so doped or so heated isn't calculated.", "The remaining notes are on the crystal's structure and ground state.", "The gap of a halide in r²SCAN is typically 25 to 35% too narrow, by our tests."], "caution": "Some of these results are doubtful; see the notes after them.", "values": {"net_doping_per_cm3": [1e+18, 1e+19, 1e+20, 1e+21], "seebeck_coefficient_microvolt_per_K": {"300 K": [-422, -230, -77, null], "600 K": [-511, -315, -136, null], "900 K": [-564, -367, -180, null]}, "seebeck_coefficient_with_scattering_by_density_of_states_microvolt_per_K": {"300 K": [-373, -186, -53, null], "600 K": [-464, -270, -101, null], "900 K": [-516, -320, -138, null]}, "seebeck_coefficient_by_axis_microvolt_per_K": {"best conducting": {"300 K": [-421, -230, -78, null], "600 K": [-512, -316, -137, null], "900 K": [-566, -368, -182, null]}, "second": {"300 K": [-422, -229, -77, null], "600 K": [-512, -315, -137, null], "900 K": [-564, -367, -181, null]}, "third": {"300 K": [-422, -230, -77, null], "600 K": [-511, -315, -136, null], "900 K": [-563, -366, -178, null]}}, "conductivity_over_relaxation_time_1e18_per_ohm_m_s": {"300 K": [0.049, 0.49, 4.8, null], "600 K": [0.048, 0.48, 4.7, null], "900 K": [0.047, 0.47, 4.6, null]}, "conductivity_over_relaxation_time_by_axis_1e18_per_ohm_m_s": {"best conducting": {"300 K": [0.051, 0.5, 5.0, null], "600 K": [0.05, 0.5, 4.9, null], "900 K": [0.049, 0.49, 4.8, null]}, "second": {"300 K": [0.048, 0.48, 4.7, null], "600 K": [0.048, 0.48, 4.7, null], "900 K": [0.047, 0.47, 4.6, null]}, "third": {"300 K": [0.047, 0.47, 4.6, null], "600 K": [0.047, 0.46, 4.6, null], "900 K": [0.046, 0.45, 4.5, null]}}, "fermi_level_above_the_conduction_band_bottom_eV": {"300 K": [-0.06, 0.01, 0.13, null], "600 K": [-0.18, -0.05, 0.12, null], "900 K": [-0.31, -0.13, 0.09, null]}, "conductivity_mass_in_electron_masses": {"300 K": [0.58, 0.58, 0.59, null], "600 K": [0.59, 0.59, 0.6, null], "900 K": [0.6, 0.6, 0.61, null]}, "seebeck_mass_in_electron_masses": {"300 K": [0.57, 0.57, 0.58, null], "600 K": [0.57, 0.58, 0.58, null], "900 K": [0.58, 0.58, 0.58, null]}, "highest_power_factor_over_relaxation_time_1e10_W_per_m_K2_s": {"300 K": 3.2, "600 K": 8.8, "900 K": 16}, "doping_at_that_power_factor_per_cm3": {"300 K": 4e+19, "600 K": 1e+20, "900 K": 2e+20}, "seebeck_coefficient_at_that_power_factor_microvolt_per_K": {"300 K": -129, "600 K": -136, "900 K": -130}, "gap_of_these_bands_eV": 7.94}, "structure": {"cell": {"a": 5.456, "b": 5.793, "c": 8.961, "beta": 119.14}, "sites": [["Ca", "4e", 0.3095, 0.0907, 0.767], ["Zn", "2a", 0, 0, 0], ["F", "4e", 0.0593, 0.083, 0.2282], ["F", "4e", 0.2621, 0.7176, 0.0989], ["F", "4e", 0.355, 0.1728, 0.0538]], "relaxed_in": "r²SCAN", "starting_structure": "a calculated one from the Alexandria database"}, "ground_state": {"method": "r²SCAN", "program": "dft", "energy_above_hull_meV_per_atom": 76, "magnetic_order": "none"}, "notes_on_the_results": {"notes": ["The bands are r²SCAN's, corrected by a fit to HSE06's own levels at 38 k-points. Near the edges the fit misses a point that is left out of it by about 3 meV, on average.", "The bands have a gap of 7.94 eV, against a gap of 6.25 eV in r²SCAN with spin–orbit coupling.", "Within 0.3 eV of their bottom, the conduction bands have minima at Γ (one valley).", "A null Seebeck coefficient at one doping is where the Fermi level would lie over 0.5 eV beyond the gap, which wasn't calculated."]}, "run_times": {"this_property": ["r²SCAN+SOC single point with band energies, 4 runs (18 atoms, 36 k-points): from 25 s (bands at 8 k-points) to 48 s (bands at 82 k-points) on 16 vCPUs (Intel Xeon), summing to 2.5 min.", "Gaussian-process model of a hybrid's correction to the bands, 3 runs: 1 to 2 s each on 4 vCPUs (AMD EPYC), summing to 5 s.", "HSE06+SOC single point with band energies, 2 runs (18 atoms, 18 k-points, light settings): 2.5 min (bands at 12 k-points) and 3.2 min (bands at 18 k-points) on 16 vCPUs (Intel Xeon).", "BoltzTraP2, band interpolation and Boltzmann transport (18 atoms, 13 bands, 115 irreducible k-points): 5 s on 4 vCPUs (Intel Xeon).", "BoltzTraP2, band interpolation and search for valleys (18 atoms, 13 bands, 115 irreducible k-points): 2 s on 4 vCPUs (Intel Xeon).", "Together these used 2.2 vCPU-hours."]}}